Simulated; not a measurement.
{"film": "amorphous LaAlO₃", "guest": "Ni", "charge": "+2", "method": "Plane-wave PAW DFT in our DFT code, at Γ, in fixed periodic cells with one added atom of the guest. Many starts were proposed by a learned potential, and r²SCAN found every structure here, with a cutoff of 330 eV, coarse grids and a held total spin. Energies are single points at those structures, with a free spin and the program's search for lower electronic states, in r²SCAN, r²SCAN+rVV10 and PBEsol at 570 eV, and in HSE06 and DD-PBE0 at 510 eV. (The cutoffs are smooth, and the program's warnings quote their upper ends, 10% higher.) Another method may prefer another site, spin or path than r²SCAN's. DD-PBE0 is PBE0 with 1/ε∞ of exact exchange, here 0.29. A full shell with a wide gap was tested for a magnetic state only in r²SCAN. There is no spin–orbit coupling, and no thermal or zero-point term. A cell's highest filled and lowest empty Kohn–Sham levels are given where they lie at the guest, shifted for its images, which can put them outside the gap.", "cells": "The film is modelled by 6 periodic cells, with no surface, which were chosen from 8 for a low energy and a wide gap. First the learned potential PET-MAD-S 1.6 quenched them from the melt at a median rate of about 60 K/ps, with springs to keep hot anions from pairing. r²SCAN, in an earlier build of our DFT code, then aged each by keeping whichever of over 100 local disturbances lowered it, and r²SCAN+rVV10 relaxed it to zero stress. This record uses 2 of them.", "check_against_measurements": "This film and charge haven't been checked. In the method's main check, which it missed, singly charged ions' barriers in SiO₂ and As₂Se₃ were about a quarter too low. Six looser comparisons were from 56% too low to 31% too high, and four disputed or doubtful measurements were missed by factors of 2 to 9.", "known_errors": "Cells' barriers scatter by a median 21% of their mean. A missed chain leaves a barrier too high, and a missed site too low. Searched twice as hard from another seed, 11 barriers under 2.8 eV moved by a mean of 7% (37% at worst). Higher ones are usually too high: 11 moved by a mean of 12% (39% at worst), mostly downwards. The RPA, at r²SCAN's structures, differed from 113 full shells' barriers by a mean of 4%, and VASP's r²SCAN from 14 barriers by 1%. In cells four times as large, 9 barriers at charge +1 moved by a mean of 1.4%, and 3 other saddles weren't found again. Real films have rarer and deeper traps, and other defects, than a few small cells do.", "film_alone": {"atoms_in_a_cell": {"Al": 21, "La": 21, "O": 63}, "density_g_per_cm3": 4.99, "r²SCAN_permittivity_at_Γ_as_a_median_of_three_cells": {"static": 16.14, "optical": 3.48}, "gap_at_Γ_eV": {"r²SCAN": 4.15, "r²SCAN+rVV10": 4.06, "PBEsol": 3.61, "HSE06": 5.2, "DD-PBE0": 6.3}}, "definitions": "A cell's barrier is the highest top on the lowest chain of hops found that takes the guest from its lowest site to a site at least 10 Å away, and counts from the lowest site. The search, in r²SCAN, pulled the guest from the low sites in many directions, ran elastic bands between some of them, converged the saddles that mattered, and relaxed to both sides of each. The other methods were run only at the first site and r²SCAN's one or two highest tops, so they can miss their own highest. It's that atom's own barrier, with no field and no other defect. The charge is the whole cell's, and the barrier has no correction for its images. The film's strain energy is that of its atoms as they stand, with the guest taken away, over the untouched film. Its lasting change compares the last site with the first, each emptied and relaxed. Two of the film's atoms count as bonded up to 0.33 Å over their covalent radii's sum, unless both are Si, Ge, B or P and they share two or more N, O or C neighbours. A bond is listed as broken or made only if their distance also changes by over 0.5 Å, and a metal's contacts with metals, Si or Ge aren't listed.", "this_charge's_mean_energy_over_the_stablest_at_mid-gap_eV": {"r²SCAN": 0.0, "HSE06": 0.0}, "methods_spread_percent_of_r²SCAN's": 14, "methods_agree_on_the_cells'_order": true, "rates": {"about": "log₁₀ of the rate a second of such a move, from each method's mean barrier, with an assumed prefactor of 10¹³ a second, no field, and the film and the charge unchanged. An error of 0.2 eV is 1.5 powers of ten at 400 °C.", "100 °C": {"r²SCAN": -22.5, "r²SCAN+rVV10": -22.5, "PBEsol": -17.7, "HSE06": -21.6, "DD-PBE0": -21.7, "r²SCAN's_slowest_and_fastest_cells": [-26.3, -18.6]}, "400 °C": {"r²SCAN": -6.7, "r²SCAN+rVV10": -6.7, "PBEsol": -4.0, "HSE06": -6.2, "DD-PBE0": -6.2, "r²SCAN's_slowest_and_fastest_cells": [-8.8, -4.5]}}, "by_cell": {"cell 1": {"search": "8 paths that a learned potential proposed, 426 pulls and 17 bands met 192 sites and 45 converged saddles, in 17,914 force calls, of which the last 3,617 gained little or nothing. It had gone on from a lower site that was found after it first ended.", "r²SCAN": {"lowest_site": {"film's_bonds_changed": {"broken": {"Al–O": 1, "La–O": 9}, "made": {"La–O": 12}}, "neighbours_Å": "O 1.99, O 2.01, O 2.02, O 2.10, O 2.27", "guest's_Bader_charge_e": 1.25, "cell's_moment_μB": 2.0, "guest's_Hirshfeld_moment_μB": 1.67, "highest_filled_level": {"over_the_film's_valence_edge_eV": 0.01, "share_on_the_guest": 0.37}, "lowest_empty_level": {"over_the_film's_valence_edge_eV": 2.4, "share_on_the_guest": 0.8}, "film's_strain_energy_eV": 3.65, "atoms_within_3.6_Å_of_the_guest_xyz": "O 0.76 -0.71 1.69; O 0.20 -1.63 -1.16; O -2.02 -0.10 -0.11; O -0.12 1.83 1.02; O -0.12 1.04 -2.01; La -1.49 2.67 -0.60; La -1.75 -0.65 -2.58; La -1.31 -1.53 2.52; Al -0.64 -3.13 -0.79; Al 2.37 -1.32 1.98; Al 1.30 1.87 -2.62; La 2.02 2.40 1.59; Al -3.46 0.17 0.84"}, "highest_top": {"distance_from_the_lowest_site_Å": 6.0, "film's_bonds_changed_since_then": {"broken": {"La–O": 12}, "made": {"Al–O": 1, "La–O": 11}}, "neighbours_Å": "O 1.85, O 1.89, O 2.12, O 2.30, La 2.61", "guest's_Bader_charge_e": 1.14, "cell's_moment_μB": 2.0, "guest's_Hirshfeld_moment_μB": 1.55, "lowest_empty_level": {"over_the_film's_valence_edge_eV": 1.42, "share_on_the_guest": 0.75}, "film's_strain_energy_eV": 3.77, "atoms_within_3.6_Å_of_the_guest_xyz": "O -1.37 -0.63 -1.07; O 1.53 -1.08 -0.18; O 1.20 1.21 1.27; O 0.42 1.70 -1.49; O -1.44 -0.02 2.10; La -1.25 2.16 0.77; La 2.80 1.11 -0.57; La -1.51 -2.79 0.02; Al 2.01 -1.85 -1.67; La 1.96 -1.32 2.19; La -0.42 0.03 -3.34; O 0.39 -3.05 1.51"}, "hops": [{"top_eV": 2.3, "neighbours_at_the_top_Å": "O 1.86, O 1.91, O 1.98, O 2.05, La 2.78", "next_site_eV": 1.36, "neighbours_there_Å": "O 1.88, O 1.92, O 1.94, O 1.97, La 2.83", "guest_moves_Å": 2.6, "film's_largest_move_Å": 2.7, "lesser_sites_passed": 1}, {"top_eV": 2.14, "neighbours_at_the_top_Å": "O 1.81, O 1.86, O 1.89, O 2.40, La 2.68, La 2.83", "next_site_eV": 0.53, "neighbours_there_Å": "O 1.97, O 1.97, O 2.02, O 2.10, O 2.15, La 2.88, La 2.91", "guest_moves_Å": 5.5, "film's_largest_move_Å": 0.6, "lesser_sites_passed": 5}, {"top_eV": 2.31, "neighbours_at_the_top_Å": "O 1.70, O 1.75, La 2.77, La 2.78", "next_site_eV": 1.61, "neighbours_there_Å": "O 1.87, O 1.93, O 1.95, O 2.16, La 2.74", "guest_moves_Å": 3.6, "film's_largest_move_Å": 1.0, "lesser_sites_passed": 5}, {"top_eV": 2.34, "neighbours_at_the_top_Å": "O 1.85, O 1.89, O 2.12, O 2.30, La 2.61", "next_site_eV": 1.98, "neighbours_there_Å": "O 1.87, O 1.90, O 1.98, O 2.02, La 2.81", "guest_moves_Å": 1.6, "film's_largest_move_Å": 1.4, "lesser_sites_passed": 2}, {"top_eV": 2.31, "neighbours_at_the_top_Å": "O 1.76, O 1.78, O 2.09, La 2.86, La 3.02", "next_site_eV": 0.26, "neighbours_there_Å": "O 1.98, O 2.06, O 2.08, O 2.11, O 2.16", "guest_moves_Å": 3.1, "film's_largest_move_Å": 0.8, "lesser_sites_passed": 1}, {"top_eV": 2.28, "neighbours_at_the_top_Å": "O 1.86, O 1.92, O 2.01, O 2.07", "next_site_eV": 1.45, "neighbours_there_Å": "O 1.90, O 1.95, O 1.98, O 2.09, O 2.18, Al 2.38", "guest_moves_Å": 2.1, "film's_largest_move_Å": 1.5, "lesser_sites_passed": 1}], "film's_bonds_changed_at_the_end": {"broken": {"Al–O": 1, "La–O": 14}, "made": {"Al–O": 2, "La–O": 10}}, "lasting_change_in_the_film_eV": 0.28}}, "cell 2": {"search": "6 paths that a learned potential proposed, 334 pulls and 18 bands met 221 sites and 56 converged saddles, in 18,151 force calls, of which the last 4,707 gained little or nothing.", "r²SCAN": {"first_site": {"film's_bonds_changed": {"broken": {"La–O": 4}, "made": {"La–O": 4}}, "neighbours_Å": "O 1.80, O 1.87, O 1.89, O 1.90", "guest's_Bader_charge_e": 0.96, "cell's_moment_μB": 0, "highest_filled_level": {"over_the_film's_valence_edge_eV": 0.55, "share_on_the_guest": 0.7}, "lowest_empty_level": {"over_the_film's_valence_edge_eV": 2.77, "share_on_the_guest": 0.59}, "film's_strain_energy_eV": 3.83, "atoms_within_3.6_Å_of_the_guest_xyz": "O -0.10 -0.42 -1.75; O 1.85 0.26 -0.12; O -1.88 -0.13 0.15; O -0.03 0.84 1.70; Al -1.67 0.26 1.86; La 0.77 2.73 0.42; Al 2.54 -1.20 0.64; O 1.43 -2.02 1.76; La -2.06 1.20 -1.97; O -0.94 3.09 -1.04; La 2.19 0.66 -2.51; Al -0.15 -1.54 -3.07"}, "highest_top": {"distance_from_the_lowest_site_Å": 7.1, "film's_bonds_changed_since_then": {"broken": {"La–O": 6}, "made": {"Al–O": 1, "La–O": 3}}, "neighbours_Å": "O 1.81, O 1.89, O 1.95, O 2.30, La 2.75", "guest's_Bader_charge_e": 1.16, "cell's_moment_μB": 2.0, "guest's_Hirshfeld_moment_μB": 1.57, "highest_filled_level": {"over_the_film's_valence_edge_eV": 0.52, "share_on_the_guest": 0.39}, "lowest_empty_level": {"over_the_film's_valence_edge_eV": 1.84, "share_on_the_guest": 0.74}, "film's_strain_energy_eV": 5.92, "atoms_within_3.6_Å_of_the_guest_xyz": "O -1.00 -0.83 -1.26; O 0.83 0.33 1.66; O 1.54 -0.53 -1.08; O -0.92 2.11 -0.13; O -2.04 0.24 1.49; La 1.60 -2.11 0.72; La -2.60 1.04 -1.29; La 1.03 2.99 0.15; Al 2.40 0.59 2.33; La 0.19 -0.48 -3.39; O -0.06 -2.83 1.97; O 2.63 1.94 -1.30"}, "hops": [{"top_eV": 1.43, "neighbours_at_the_top_Å": "O 1.76, O 1.88, O 2.14, O 2.27, Al 2.47", "next_site_eV": 0.64, "neighbours_there_Å": "O 1.82, O 1.85, O 1.93, O 1.99", "guest_moves_Å": 2.2, "film's_largest_move_Å": 0.8, "lesser_sites_passed": 2}, {"top_eV": 2.43, "neighbours_at_the_top_Å": "O 1.81, O 1.90, O 1.96, O 2.27, O 2.36, La 2.52", "next_site_eV": 1.22, "neighbours_there_Å": "O 1.83, O 1.84, O 1.90, O 1.90", "guest_moves_Å": 1.7, "film's_largest_move_Å": 1.8, "lesser_sites_passed": 4}, {"top_eV": 2.77, "neighbours_at_the_top_Å": "O 1.79, O 1.81, O 1.89, La 2.74", "next_site_eV": 1.08, "neighbours_there_Å": "O 1.81, O 1.86, O 1.90, O 1.93, La 2.78, La 2.79", "guest_moves_Å": 4.0, "film's_largest_move_Å": 1.0, "lesser_sites_passed": 8}, {"top_eV": 2.91, "neighbours_at_the_top_Å": "O 1.81, O 1.89, O 1.95, O 2.30, La 2.75", "next_site_eV": 1.87, "neighbours_there_Å": "O 1.82, O 1.84, O 1.92, O 2.06", "guest_moves_Å": 2.5, "film's_largest_move_Å": 1.9, "lesser_sites_passed": 3}, {"top_eV": 2.46, "neighbours_at_the_top_Å": "O 1.88, O 1.91, O 1.98, O 2.12, O 2.25, La 2.62", "next_site_eV": 1.63, "neighbours_there_Å": "O 1.82, O 1.88, O 1.88, O 1.96, La 2.79, La 2.80", "guest_moves_Å": 1.7, "film's_largest_move_Å": 1.0}, {"top_eV": 2.81, "neighbours_at_the_top_Å": "O 1.79, O 1.83, O 1.85, La 2.72, La 2.78", "next_site_eV": 0.79, "neighbours_there_Å": "O 1.86, O 1.89, O 1.90, O 1.91", "guest_moves_Å": 3.2, "film's_largest_move_Å": 1.1, "lesser_sites_passed": 2}], "film's_bonds_changed_at_the_end": {"broken": {"Al–O": 1, "La–O": 6}, "made": {"Al–O": 1, "La–O": 4}}, "lasting_change_in_the_film_eV": 0.15}}}, "doubts": ["Some of these results are doubtful; see the notes after them."], "notes_on_the_results": {"doubts": ["At the highest top in cell 2, the state in r²SCAN, r²SCAN+rVV10, HSE06 and DD-PBE0 has a moment of about 2 μB, but the structure was found with 0."]}, "run_times": ["further relaxations at one charge, in r²SCAN at the searches' cutoff, in our DFT code, 2 runs (106 atoms): 130 to 188 s each on one H100.", "a stretch of the search for hops, in r²SCAN at the searches' cutoff, in our DFT code, 9 runs (106 atoms): 435 to 1,756 s each on one H100.", "searches for saddles and their ends with a learned potential, and not DFT, 8 runs (106 atoms): 344 to 487 s each on one shared H100.", "saddles from proposed paths, in r²SCAN at the searches' cutoff, in our DFT code, 4 runs (106 atoms): 237 to 334 s each on one H100.", "bands that could complete a lower chain, in r²SCAN at the searches' cutoff, in our DFT code, 3 runs (106 atoms): 37 to 51 s each on one H100.", "relaxations of the film with the guest taken out, in r²SCAN at the searches' cutoff, in our DFT code, 4 runs (105 atoms): 259 to 535 s each on 4 vCPUs (AMD EPYC, AMD EPYC 9755, Intel Xeon).", "single points in r²SCAN, with the search for lower states, in our DFT code, 10 runs (105 to 106 atoms): 68 to 2,506 s each on 8 vCPUs (AMD EPYC 9755).", "single points in r²SCAN, then r²SCAN+rVV10, then PBEsol, with the search for lower states, in our DFT code, 6 runs (106 atoms): 276 to 1,093 s each on 8 vCPUs (AMD EPYC 9755).", "single points in HSE06, then DD-PBE0, with the search for lower states, in our DFT code, 6 runs (106 atoms): 45 to 79 s each on one H100."]}